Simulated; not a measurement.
{"formula": "La3IrPd2Sn3", "space_group": "P-62m", "property": "orbital make-up of the electronic states", "method": {"name": "r²SCAN, with Löwdin's projections of the states", "program": "our DFT code", "known_error": "In our tests on 61 crystals, our DFT code and VASP agreed within 0.05 eV on a centre and 1 point on a share nine times in ten, but another choice of orbitals often changes a share by 10 to 60% of itself, and typically moves a centre by 0.1 eV, or by 0.3 for an early metal's d and 0.7 for a metal's p."}, "notes": ["Our DFT code projects the states on free atoms' orbitals, made orthogonal by Löwdin's method, and our own script averages over energy, so counts and shares are approximate.", "A shell's centre is the mean energy of the middle 80% of its filled states, over all its element's atoms, and its marks are the means around their 10% and 90% points. Its count includes its share of the bonds, so a formally empty shell has one too.", "Energies are from the Fermi level, and states are counted down to −12 eV, or −17 for La 5d, Sn 5s and Sn 5p. A shell may have gaps between its marks, so its centre is a mean and needn't be a level. Weight in a distant band can pull a mark far out, and the centre too.", "Densities of states are of both spins, and are converged to about 5%, except beside narrow peaks and in dips. Those at the Fermi level are averaged over about 0.1 eV, so beside a steep edge they take in its tail.", "The rest of the states lies in shells that aren't named, such as most elements' outer s, or in no orbital, as between the atoms. Most metals' empty p shells aren't projected on, so their neighbours' counts and shares take in part of that weight.", "The d shell of La is wide enough to take in part of the neighbours' states, so its weight in the filled states and at the Fermi level can be too high.", "The f shell of La is empty in the free atom, so its count is mixed in from other states, and its weight in the filled states and at the Fermi level depends much on the projection.", "These states are calculated without spin–orbit coupling, which would split Ir 5d and Sn 5p."], "structure": {"cell": {"a": 7.672, "c": 4.19}, "sites": [["La", "3f", 0.4106, 0, 0], ["Ir", "1a", 0, 0, 0], ["Pd", "2d", "1/3", "2/3", 0.5], ["Sn", "3g", 0.7558, 0, 0.5]], "relaxed_in": "r²SCAN", "starting_structure": "a calculated one from the Open Quantum Materials Database"}, "values": {"filled_shells": {"La 5d": {"electrons_per_atom": 2.1, "centre_eV": -2.33, "lower_mark_eV": -5.9, "upper_mark_eV": -0.3}, "La 4f": {"electrons_per_atom": 0.2, "centre_eV": -1.75, "lower_mark_eV": -3.9, "upper_mark_eV": -0.2}, "Ir 5d": {"electrons_per_atom": 8.1, "centre_eV": -2.46, "lower_mark_eV": -4.2, "upper_mark_eV": -1.1}, "Pd 4d": {"electrons_per_atom": 9.2, "centre_eV": -3.29, "lower_mark_eV": -3.9, "upper_mark_eV": -2.4}, "Sn 5s": {"electrons_per_atom": 1.3, "centre_eV": -7.42, "lower_mark_eV": -9.2, "upper_mark_eV": -3.5}, "Sn 5p": {"electrons_per_atom": 2.7, "centre_eV": -2.52, "lower_mark_eV": -5.2, "upper_mark_eV": -0.4}}, "states_at_the_fermi_level_per_eV_per_atom": 0.34, "mean_states_per_eV_per_atom_in_ranges_from_the_fermi_level": {"−1.5 to 0 eV": 0.62, "−0.3 to 0 eV": 0.6, "0 to 0.3 eV": 0.26, "0 to 1.5 eV": 0.49}, "shares_at_the_fermi_level_percent": {"La 5d": 40, "Sn 5p": 29, "Ir 5d": 8, "Pd 4d": 7, "La 4f": 5, "Sn 5s": 1, "the rest": 10}, "states_at_the_fermi_level_per_eV_per_atom_of_its_element": {"La 5d": 0.41, "La 4f": 0.053, "Ir 5d": 0.25, "Pd 4d": 0.1, "Sn 5s": 0.011, "Sn 5p": 0.3}}, "ground_state": {"method": "r²SCAN", "program": "our DFT code", "energy_above_hull_meV_per_atom": 0, "magnetic_order": "none"}, "notes_on_the_results": {"notes": ["Within 1.5 eV of the Fermi level the density of states, per eV and atom and averaged over about 0.1 eV, is highest (1.00) at +1.40 eV. Within 1.5 eV of the Fermi level it is lowest (0.24) at +0.30 eV."]}, "run_times": {"this_property": ["Our DFT code, r²SCAN single point with density of states (9 atoms, 324 k-points, 1,600-point k-mesh for the density of states): 38 s on 16 vCPUs (AMD EPYC)."]}}